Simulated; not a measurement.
{"formula": "Cd4Te2SeS", "space_group": "I-42m", "property": "band gap", "method": {"name": "HSE06, without phonons or spin–orbit coupling, but for the values that name the coupling", "program": "dft", "known_error": "In our tests on 150 semiconductors to which it gave 1 to 4 eV, HSE06 missed the measured gap by 0.3 eV on average, and was up to about 1 eV too narrow in ionic ones."}, "notes": ["The change that spin–orbit coupling makes to the gap is from HSE06 made self-consistent with it.", "In our tests on 16 gaps under 4 eV, HSE06 with the coupling was 0.2 eV narrower than measured on average, and it can be 1 eV narrower in an ionic crystal."], "values": {"band_gap_eV": 1.38, "gap_type": "direct", "valence_top_at": "Γ", "conduction_bottom_at": "Γ", "least_direct_gap_eV": 1.38, "band_gap_with_spin_orbit_eV": 1.14, "least_direct_gap_with_spin_orbit_eV": 1.14}, "structure": {"cell": {"a": 6.262, "c": 12.425}, "sites": [["Cd", "8i", 0.2426, 0.2426, 0.3871], ["Te", "4d", 0, 0.5, 0.25], ["Se", "2a", 0, 0, 0], ["S", "2b", 0, 0, 0.5]], "relaxed_in": "r²SCAN+rVV10", "starting_structure": "a calculated one from the Alexandria database"}, "ground_state": {"method": "r²SCAN+rVV10", "program": "dft", "energy_above_hull_meV_per_atom": 26, "band_gap_eV": 0.93, "band_gap_with_spin_orbit_eV": 0.72, "magnetic_order": "none"}, "run_times": {"this_property": ["HSE06 single point with band energies (8 atoms, 75 k-points, bands at 1 k-point): 34 s on 16 vCPUs (AMD EPYC).", "HSE06 single point (8 atoms, 16 k-points): 10 s on 16 vCPUs (AMD EPYC).", "HSE06+SOC single point (8 atoms, 16 k-points): 49 s on 16 vCPUs (AMD EPYC).", "Together these used 25 vCPU-minutes."]}}